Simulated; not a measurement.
{"formula": "Cu2MgAlTe4", "space_group": "I-42m", "property": "electric field gradients and quadrupole couplings", "method": {"name": "r²SCAN+rVV10", "program": "dft", "known_error": "In our tests on 74 crystals, 83 quadrupole couplings of various elements lay typically 10% from the measured ones, and within 25% four times in five, though small ones can be far off."}, "notes": ["The gradients are for atoms at rest. Vzz is the tensor's principal value of largest size. A coupling is the size of eQVzz/h, for the isotope's tabulated quadrupole moment Q (Stone, IAEA, INDC(NDS)-0833, 2021).", "Spin–orbit coupling is left out, which can move the gradients at and beside Te. In our tests it moved some heavy elements' by next to nothing, and Bi's in Bi₂Se₃ by over half."], "caution": "Some of these results are doubtful; see the notes after them.", "values": {"sites": {"Cu": {"Vzz_1e21_V_per_m2": 0.42, "asymmetry": 0.0, "Vzz_axis": "along c", "isotope": "63Cu", "quadrupole_coupling_size_MHz": 2.23, "highest_NQR_line_MHz": 1.11}, "Mg": {"Vzz_1e21_V_per_m2": 0.09, "asymmetry": 0.0, "isotope": "25Mg", "quadrupole_coupling_size_MHz": 0.457, "highest_NQR_line_MHz": 0.137}, "Al": {"Vzz_1e21_V_per_m2": -0.38, "asymmetry": 0.0, "isotope": "27Al", "quadrupole_coupling_size_MHz": 1.35, "highest_NQR_line_MHz": 0.404}, "Te": {"Vzz_1e21_V_per_m2": 15.2, "asymmetry": 0.69}}}, "structure": {"cell": {"a": 6.069, "c": 12.146}, "sites": [["Cu", "4d", 0, 0.5, 0.25], ["Mg", "2a", 0, 0, 0], ["Al", "2b", 0, 0, 0.5], ["Te", "8i", 0.2399, 0.2399, 0.3658]], "relaxed_in": "r²SCAN+rVV10", "starting_structure": "a calculated one from the Alexandria database"}, "ground_state": {"method": "r²SCAN+rVV10", "program": "dft", "energy_above_hull_meV_per_atom": 46, "magnetic_order": "none"}, "notes_on_the_results": {"notes": ["By Löwdin's projections, Cu's d orbitals hold 9.77 electrons, and dxy + dx²−y² − (dxz + dyz)/2 − dz² is +0.01, with z along the axis of Vzz. These counts move charge from anions to cations, so they compare only between sites with like neighbours, and to about 0.03 electron. A positive imbalance makes Vzz more positive, but uneven p orbitals, which aren't counted, often outweigh it.", "At Mg, Al and Te, a coarser mesh of k-points may change the gradient by up to a quarter, or by 0.04 × 10²¹ V/m² where it is small."]}, "run_times": {"this_property": ["r²SCAN+rVV10 single point with electric field gradients, 2 runs (8 atoms): 29 s (864 k-points) and 39 s (2,025 k-points) on 16 vCPUs (Intel Xeon).", "r²SCAN+rVV10 single point (8 atoms, 392 k-points): 66 s on 4 vCPUs (Intel Xeon).", "Together these used 23 vCPU-minutes."]}}